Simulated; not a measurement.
{"film": "amorphous In–Ga oxide (In:Ga = 3:1)", "defect": "one added H", "method": "Plane-wave PAW DFT in VASP 6.6.1, with the potentials In_d, Ga_d_GW, Zn, O and H, at 450 eV, in a periodic amorphous cell of about 72 metal atoms, made self-consistent at the one k-point (¼, ¼, ¼). Each run begins with a rough one in PBEsol, which in a charged cell gives a BRMIX warning, as it starts from neutral atoms. Every run is a single point at a structure that r²SCAN relaxed in our DFT code, in a cell that a learned potential had quenched. A defect's structure is a minimum from a search about one site. It needn't be the lowest there, nor its charge the stable one. The cell has one defect for about 100 O, and a uniform background cancels any charge. Its O are matched to the perfect film's by the least movement, which also names any vacant site, and a distance from the defect is from the nearest of that site and its H. r²SCAN and LAK are meta-GGAs, and HSE06 is a screened hybrid. A quadrupole coupling, as NMR sees it, is C_Q = eQV_zz/h, where V_zz is the largest principal value in size of the electric field gradient at the nucleus, with the atoms at rest and no spin. η is that tensor's asymmetry, from 0 to 1, and near 1 the sign of C_Q means little. Q is 2.85783 for ²H, −25.58 for ¹⁷O, 772 for ¹¹⁵In, 107 for ⁷¹Ga and 122 for ⁶⁷Zn, in mb (Pyykkö, Mol. Phys. 116, 1328, 2018), the last good to 8%. The cores are frozen, so their polarisation is left out. The atoms described are any H, any hydroxyl's O, the nearest metal to any H on metal and, where electrons are trapped, the nearby metal or pair of metals whose spheres gain most s electrons in r²SCAN. Beside an H, those must also match the metals that hold the electrons in our DFT code. If that leaves no O or no metal, the most changed one is added, which is that within 4 Å whose 1s level the defect moves most, up or down. In, Ga and Zn count as bonded to O within 2.65, 2.35 and 2.5 Å, and to H within 2.45, 2.2 and 2.25, and H to O within 1.3.", "film's_making": "The film is modelled by 8 cubic, periodic and stoichiometric cells of 180 atoms, with no surface and no hydrogen of their own. A learned potential cooled each from a melt, at 10 K/ps from 1,900 to 700 K, at no pressure. r²SCAN relaxed the cells to zero pressure, though a cube keeps a shear stress of about 1 GPa, and aged them: it put a vacancy (neutral, and +2) or a proton at each O, or a hydride beside each metal atom, relaxed, undid that and relaxed again, and kept any form that was over 0.04 eV lower with no O–O or metal–metal bond. A wider search can still find lower ones. A sputtered or ALD film isn't made so, and its structure may differ.", "known_errors": "Against PySCF's r²SCAN with all electrons in 11 small molecules, the gradients at In, Ga and Zn were on average 10 to 12% too small with the usual potentials, and 2 to 4% with semicore ones, which free the next s and p shells. With either they were about 4% too small at O, and 3% too large at H. In four cells of amorphous InGaZnO₄, semicore potentials raised In's by 10%, Ga's by 9% and Zn's by 4%. No value here is corrected for that. In five defects' cells with the usual potentials, a cutoff of 600 eV or four k-points moved an element's in r²SCAN by under 1% on average. No larger cell was tried, and no second code has repeated a film.", "lab_check": "Against seven measured couplings of Zn, Ga and O in crystalline oxides and hydroxides, r²SCAN's median miss was 20%, which misses our bar of 15%, LAK's 20% and HSE06's 18%. r²SCAN's were 20 to 26% too small at three Ga, 43% at the one Zn, and up to 17% too large at three O. With semicore potentials, which we tried afterwards, its median miss was 18%. We found none at In or H, or in a film.", "series": "Quadrupole couplings: added H atoms in amorphous In–Ga oxide (In:Ga = 3:1)", "cell": {"name": "cell 5, site 78", "atoms_with_no_defect": "In54 Ga18 O108", "side_Å": 13.21, "film's_density_g/cm³": 6.51}, "charge": "−1", "hydrogen_is": "H on metal", "atoms_within_4_Å_of_the_defect_or_described_below,_by_their_numbers_in_this_cell,_xyz_in_Å": "H 180: 0.00 0.00 0.00; In 2: 0.66 0.83 -1.51; In 38: 1.35 -1.51 0.71; In 7: -1.63 -1.42 -0.79; O 150: -2.30 0.20 0.38; O 149: 2.41 0.14 -0.42; O 78: 0.16 -0.98 2.35; O 154: -0.79 -0.51 -2.51; O 138: 0.16 -2.52 -0.89; In 41: -1.55 0.59 2.28; O 97: -1.05 2.33 -1.77; O 169: 1.14 2.92 -0.04; O 113: 0.29 1.50 2.76; In 19: -2.94 1.72 -0.88; O 85: 1.87 -0.61 -2.98; O 146: 2.84 -0.52 2.26; O 156: -2.11 -2.96 0.67; In 11: -1.20 -2.55 2.49; O 87: 2.86 -2.58 -0.10; Ga 67: 1.28 0.04 3.63; In 52: 1.44 3.00 2.08; O 89: 1.60 2.15 -2.94", "about_this_form": ["This form came from a search for H on metal, which usually isn't the lowest at this charge: in r²SCAN a hydroxyl beside a metal–metal bond is often lower."], "nuclei": [{"nucleus": "²H of atom 180", "is": "an H on metal", "neighbours_(and_how_many_O_each_metal_has)": "In at 1.84 Å (6 O), In at 2.15 Å (6 O), In at 2.30 Å (5 O); nearest O at 2.34 and 2.45 Å", "C_Q_MHz": {"r²SCAN": 0.036, "LAK": 0.038, "HSE06": 0.037}, "η": {"r²SCAN": 0.31, "LAK": 0.32, "HSE06": 0.28}}, {"nucleus": "¹⁷O of atom 150", "is": "the most changed O within 4 Å", "neighbours_(and_how_many_O_each_metal_has)": "In at 2.07 Å (5 O), In at 2.08 Å (5 O), In at 2.11 Å (5 O)", "from_the_defect_Å": 2.34, "in_the_perfect_film": "In at 2.10 Å (5 O), In at 2.19 Å (5 O), In at 2.21 Å (6 O), In at 2.46 Å (6 O)", "moved_from_there_Å": 1.0, "in_the_perfect_film_in_r²SCAN": {"C_Q_MHz": -2.13, "η": 0.58}, "C_Q_MHz": {"r²SCAN": 6.11, "LAK": 5.68, "HSE06": 6.39}, "η": {"r²SCAN": 0.37, "LAK": 0.4, "HSE06": 0.37}}, {"nucleus": "¹¹⁵In of atom 2", "is": "the nearest metal to an H on metal", "neighbours": "O at 2.16, 2.18, 2.21, 2.29, 2.39 and 2.60 Å; H at 1.84 Å; nearest metal In at 3.28 Å", "from_the_defect_Å": 1.84, "in_the_perfect_film": "O at 2.10, 2.14, 2.21, 2.22, 2.35 and 2.46 Å; nearest metal In at 3.27 Å", "moved_from_there_Å": 0.29, "in_the_perfect_film_in_r²SCAN": {"C_Q_MHz": 198, "η": 0.95}, "C_Q_MHz": {"r²SCAN": 227, "LAK": 227, "HSE06": 237}, "η": {"r²SCAN": 0.9, "LAK": 0.91, "HSE06": 0.9}}], "other_atoms_within_4_Å": {"columns": "the atom (and its neighbours), its distance from the defect in Å, C_Q in MHz in the perfect film in r²SCAN, the same here in r²SCAN, LAK and HSE06, and η here in r²SCAN", "rows": ["In 38 (6 O and 1 H, was 6 O) 2.15 -325 -321 -320 -335 0.34", "In 7 (5 O and 1 H, was 6 O) 2.30 -155 166 165 173 0.22", "O 149 (In4) 2.45 -3.04 1.51 1.40 1.60 0.95", "O 78 (In3Ga) 2.55 2.62 2.48 2.30 2.63 0.37", "O 154 (In4) 2.68 -2.29 0.63 0.60 0.64 0.62", "O 138 (In3) 2.68 3.02 -1.88 -1.81 -1.94 0.91", "In 41 (5 O) 2.82 141 -164 -162 -172 0.27", "O 97 (In4) 3.11 2.04 2.52 2.37 2.67 0.70", "O 169 (In4) 3.14 2.12 3.24 3.05 3.37 0.51", "O 113 (In2Ga) 3.16 5.54 5.76 5.42 5.99 0.61", "In 19 (5 O) 3.52 183 238 236 249 0.17", "O 85 (In4, was In3) 3.57 4.71 2.60 2.48 2.67 0.16", "O 146 (In2Ga2) 3.67 2.88 2.92 2.81 2.99 0.69", "O 156 (In4, was In3) 3.70 4.54 -2.67 -2.46 -2.86 0.78", "In 11 (5 O) 3.76 114 208 205 221 0.17", "O 87 (In3) 3.85 5.00 5.01 4.59 5.35 0.27", "Ga 67 (6 O) 3.85 9.8 10.9 11.1 11.2 0.52", "In 52 (4 O) 3.92 -309 -284 -283 -301 0.41", "O 89 (In4) 3.97 -1.70 -1.43 -1.41 -1.45 0.71"]}, "run_times": ["r²SCAN ground state, with core levels and field gradients, in VASP, 2 runs (180 to 181 atoms): 562 to 593 s each on 16 vCPUs (AMD EPYC, Intel Xeon).", "LAK ground state, with core levels and field gradients, in VASP (181 atoms): 857 s on 16 vCPUs (AMD EPYC).", "HSE06 ground state, with core levels and field gradients, in VASP (181 atoms): 2,483 s on 16 vCPUs (Intel Xeon)."]}